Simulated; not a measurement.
{"formula": "RbLiPu2Br8", "space_group": "P2/m", "property": "magnetic ground state among collinear orders", "method": {"name": "r²SCAN+rVV10", "program": "dft", "known_error": "On compounds of Ce, Yb and the actinides in our tests, it told rightly whether a magnet has a net moment or is an antiferromagnet in 29 of 41, and gave moments to 30 of 43 that have no magnetic order."}, "notes": ["The moments are spins alone, and a site's is that within a sphere whose radius is about 0.4 of its atom's shortest bond.", "A label such as Br2 counts that element's sites, in the structure's order.", "The values with spin–orbit coupling rest on a further run, with no atom moved and the spins started along c. All the others leave it out. A small change in an actinide's spin doesn't show that the coupling matters little.", "A partly filled 5f shell has several states in r²SCAN, and a calculation can end in one that is up to 0.1 eV per atom above the lowest, with another gap and another ranking of the magnetic orders.", "The moments on plutonium are the spins alone, without the orbital moment, which opposes the spin and is usually as large or larger. The real moments on plutonium, and their order, may be quite different, or they may vanish. With five 5f electrons plutonium's real moment is about 1 μB at most, and with six it is zero, so a larger spin here doesn't mean a larger real moment.", "r²SCAN puts the filled 5f levels of plutonium too high and the empty ones too low, so the real gap may be much wider than r²SCAN's, as it was by 1.5 to 2 eV in our tests of three dioxides.", "With spin–orbit coupling a gap in r²SCAN+rVV10 is usually too narrow, so it needn't be nearer the real one than the gap without."], "caution": "Some of these results are doubtful; see the notes after them.", "structure": {"cell": {"a": 6.731, "b": 8.979, "c": 6.898, "beta": 94.71}, "sites": [["Rb", "1a", 0, 0, 0], ["Li", "1b", 0, 0.5, 0], ["Pu", "2l", 0.5, 0.2605, 0.5], ["Br", "2m", 0.2721, 0, 0.6169], ["Br", "2n", 0.2612, 0.5, 0.6465], ["Br", "4o", 0.2544, 0.2892, 0.1517]], "relaxed_in": "r²SCAN+rVV10", "starting_structure": "a calculated one from the Alexandria database"}, "values": {"magnetic_order": "ferromagnetic", "kind_of_order_is_decided_in_this_method": false, "net_moment_μB_per_formula_unit": 10.0, "magnetisation_T": 0.28, "site_moments_μB": {"Pu": 4.79, "Br2": -0.03}, "with_spin_orbit": {"sizes_of_spin_moments_μB": {"Pu": 4.62}, "net_spin_moment_μB_per_formula_unit": 9.7}, "without_it_on_the_same_k_points": {"sizes_of_spin_moments_μB": {"Pu": 4.79}, "net_spin_moment_μB_per_formula_unit": 10.0}, "list_of_orders": [{"order": "spins opposed in all of the Pu–Pu pairs at 4.30 Å, none at 4.68 Å and all at 6.73 Å", "energy_meV_per_magnetic_atom": -0.4}, {"order": "spins opposed in all of the Pu–Pu pairs at 4.30 Å, all at 4.68 Å and all at 6.73 Å", "energy_meV_per_magnetic_atom": -0.3}, {"order": "spins opposed in none of the Pu–Pu pairs at 4.30 Å, none at 4.68 Å and all at 6.73 Å", "energy_meV_per_magnetic_atom": -0.3}, {"order": "spins opposed in all of the Pu–Pu pairs at 4.30 Å, none at 4.68 Å and none at 6.73 Å", "energy_meV_per_magnetic_atom": -0.2}, {"order": "parallel spins", "energy_meV_per_magnetic_atom": 0}]}, "ground_state": {"method": "r²SCAN+rVV10", "program": "dft", "energy_above_hull_meV_per_atom": 88}, "notes_on_the_results": {"notes": ["By their coarse meshes of k-points, the list's energies can be several meV off.", "The lowest orders that were compared lie within 1 meV per magnetic atom of each other, so in this method the crystal would order only below about 10 K, if at all, unless other pairs of spins couple more strongly.", "The magnetic order is undecided, since the lowest states are too close to rank with confidence. One of them has opposed spins and no net moment, and the values are for another.", "No state is clearly lower than this one, of those found from 21 collinear starts. The list's distances and energies, per Pu, are from rougher runs with fewer k-points, on the structure relaxed from parallel spins. With the full k-points, and relaxed only where that promised a gain, the best other state lies 0.2 meV per Pu lower. That is so slight that parallel spins are shown by convention. The gap depends on the order: in r²SCAN+rVV10 and on the same k-points, another state, with opposed spins and no net moment, has a gap that is 0.11 eV wider. In the rougher runs, an opposed order at −0.2 meV per Pu has a gap in r²SCAN+rVV10 that is 0.18 eV wider than parallel spins'. The list leaves out further states, from −0.2 up."]}}